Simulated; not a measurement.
{"formula": "Cs2Ni2PtSe4", "space_group": "Fmmm", "property": "spin–orbit splittings at the band edges", "method": {"name": "r²SCAN with spin–orbit coupling", "program": "dft", "known_error": "In our tests on 11 semiconductors with no atom heavier than tellurium, r²SCAN's split-off energies were typically 5% under the measured ones (in Carrier and Wei, arXiv:cond-mat/0403409), while its gaps are usually too narrow, and its spin splittings have had only one test against measurement (Sakano et al., arXiv:1205.3005)."}, "notes": ["The bands, and so the gap, were made self-consistent with spin–orbit coupling, with no atom moved.", "The crystal has an inversion, which with time reversal keeps every level twofold, so no band's spins are split.", "Coordinates of k are in the reciprocal axes of the conventional cell."], "caution": "The crystal's structure or ground state is in some doubt; see the notes after the results.", "structure": {"cell": {"a": 6.149, "b": 11.07, "c": 14.02}, "sites": [["Cs", "8i", 0, 0, 0.3436], ["Ni", "8e", 0.25, 0.25, 0], ["Pt", "4a", 0, 0, 0], ["Se", "16m", 0, 0.174, 0.1098]], "relaxed_in": "r²SCAN+rVV10", "starting_structure": "a calculated one from the Open Quantum Materials Database"}, "values": {"r²SCAN_gap_without_the_coupling_eV": 1.05, "r²SCAN_gap_with_the_coupling_eV": 1.04, "valence_top_at": "near k = (0.27, 1, 0)", "conduction_bottom_at": "near k = (0.37, 0.42, 1)", "valence_spin_splitting_meV": 0, "valence_spin_splitting_coefficient_α_eV_Å": 0, "conduction_spin_splitting_meV": 0, "conduction_spin_splitting_coefficient_α_eV_Å": 0}, "ground_state": {"method": "r²SCAN+rVV10", "program": "dft", "energy_above_hull_meV_per_atom": 1, "magnetic_order": "none"}, "notes_on_the_results": {"notes": ["Without the coupling, neither edge is a threefold level that lies clear of the other bands, so no split-off energy is given.", "The remaining notes are on the crystal's structure and ground state.", "At its size, the gap in r²SCAN+rVV10 is typically 20 to 40% too narrow, by our tests, and can be under half the real one."]}, "run_times": {"this_property": ["r²SCAN single point, 2 runs (9 atoms): 16 s (45 k-points) and 34 s (192 k-points) on 4 vCPUs (Intel Xeon).", "r²SCAN single point with band energies, 3 runs (9 atoms, 45 k-points): from 24 s (bands at 61 k-points) to 30 s (bands at 39 k-points) on 4 vCPUs (Intel Xeon), summing to 78 s.", "r²SCAN+SOC single point with band energies (9 atoms, 45 k-points, with a search for the band edges over many further k-points): 40 s on 16 vCPUs (Intel Xeon).", "Together these used 19 vCPU-minutes."]}}